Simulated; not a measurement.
{"material": "amorphous SiO₂/largely crystalline HfO₂ with an oxide layer of 75% Ga and 25% Pr", "family": "dipole layers between amorphous silica and largely crystalline hafnia", "design": {"dopant": "Ga", "codopant": "Pr", "share": 25}, "added_cations_1e14_per_cm2": {"Ga": 5.44, "Pr": 1.81}, "method": "Learned potentials made this structure. NEP89 quenched the two films, and PET-MAD relaxed them, and then, with every mass set to 25 u, melted the middle of the stack at 5000 K, held it at 3200 K for 4.5 ps, cooled it to 1400 K in 9 ps and then to 100 K, and relaxed it. r²SCAN in our DFT code at 500 eV (PAW, Γ point, dipole correction) then relaxed it for up to 12 steps, towards 0.12 eV/Å. Atoms tagged 0 stayed where the potentials put them, and those tagged 2 moved as one body. The undoped stacks' and crystalline oxides' values were calculated beforehand in our DFT code, with the same PAW files. A threshold shift is the vacuum step of a blank, which is the same stack with a layer of HfO₂, less this stack's. The learned potential is poor for open 4f shells, so it melted La in place of Pr, and only the DFT relaxation tells the two apart. There Pr is trivalent, with its 4f electrons held in the core, so their levels are left out of the gap.", "check_against_measurements": "This method missed its check: for six elements, differences between mean shifts were 0.32 V off, where 0.25 was allowed and predicting no change gives 0.44. That supports a large change's direction, and not its size. The other quantities are unchecked. No measured shift was compared for Ga. No measured shift was compared for Pr.", "limits": "There is no silicon channel, gate metal or fixed charge, and the layer was put at the interface by hand. The potentials have no explicit long-range electrostatics. PET-MAD's energies favour large dipoles more than r²SCAN's do, so it probably exaggerates differences between layers. The slab's free faces can set its gap. The melt's height is fixed by an assumed volume for each oxide, which the added thickness mostly repeats.", "note": "This is one small glass. Its step scatters from glass to glass by 0.6 to 1.2 V, depending on the layer, so only the mean of many is a prediction. A state's shares are as our DFT code divides it among the atoms, and another division would give other shares.", "caution": "Some of these results are doubtful; see the notes after them.", "zero_of_the_shifts": "The blank only adds HfO₂ to HfO₂, which should shift nothing, yet its vacuum step lies 0.26 ± 0.05 V from that of the stack with no layer, for an unknown cause. So the zero of these shifts is unsure by about that much, and those from the blank were mostly more negative than the measured ones. This layer's mean shift is negative from the blank and positive from the stack with no layer, so the calculation doesn't show which way it moves a threshold.", "threshold_shift_of_all_cells_V": {"mean": -0.034, "standard_error": 0.068, "cells": 127, "mean_from_the_stack_with_no_layer": 0.227}, "r2SCAN": {"vacuum_step_hafnia_less_silica_eV": -1.997, "slab_gap_eV": 3.936, "highest_filled_state_shares": {"O": 0.95, "Si": 0.0, "Hf": 0.01, "Ga": 0.04, "Pr": 0.0}, "lowest_empty_state_shares": {"O": 0.4, "Si": 0.0, "Hf": 0.59, "Ga": 0.0, "Pr": 0.0}, "threshold_shift_V": 0.615, "largest_force_left_eV_per_angstrom": 1.033, "dopants": {"Ga": {"effective_coordination_number": 4.44, "oxygen_bond_angstrom": 1.895, "share_of_its_oxygens_on_Si": 0.32, "share_of_its_oxygens_on_Hf": 0.59}, "Pr": {"effective_coordination_number": 4.55, "oxygen_bond_angstrom": 2.378, "share_of_its_oxygens_on_Si": 0.5, "share_of_its_oxygens_on_Hf": 0.38}}, "Si_O_Si_bridges": 43, "oxygens_on_one_Si": 10, "O_O_bonds": 0}, "structure_from_the_learned_potentials": {"cell_angstrom": [10.5, 10.5, 29.0], "elements": "O O O O O O O O Si O Si O O O Si O Si O O Si O Si O O Si Si Si O O O Si O O O Si O Si O O O Si O O O O O O O O Si Si Si Si O Si O O O O Si O O Si O Si O Si O O O Si Si Hf O O Hf Hf O O O O Hf O O O O O Hf O Hf O O O O Hf O O Hf O Hf O Hf O O O O O O Hf O O O O Hf Hf Hf O Hf O O Hf O O O Hf O Hf O O O Hf Hf O O Hf O Hf O O O Hf O Hf O Ga O Ga O Pr O O O O Ga O Ga Ga O O Pr O O O Ga", "tags": "00101010110110110010100000011110010101010110100010100010111100111010101121212222121221211112112121121212221122221211212211212212212211211112121111111111111111111111", "positions_angstrom": [[5.346, 7.885, 5.717], [6.791, 5.822, 6.118], [6.646, 2.256, 10.035], [0.037, 2.566, 6.933], [5.292, 9.073, 12.431], [3.437, 4.273, 8.352], [8.481, 5.869, 12.364], [1.665, 0.792, 5.965], [2.66, 7.574, 10.648], [7.655, 3.282, 12.215], [1.586, 2.216, 6.727], [7.18, 4.769, 10.022], [10.227, 10.112, 11.971], [2.336, 8.826, 7.463], [7.673, 1.031, 9.765], [1.782, 3.93, 10.003], [7.77, 0.373, 6.566], [4.191, 5.452, 6.093], [5.275, 4.056, 11.711], [1.474, 7.513, 7.94], [7.408, 1.178, 13.755], [8.383, 5.905, 6.387], [7.542, 0.557, 8.161], [5.347, 9.317, 7.913], [9.937, 8.491, 6.177], [5.214, 8.133, 9.028], [2.143, 9.734, 6.102], [0.637, 5.385, 12.09], [1.932, 8.628, 11.611], [3.003, 6.121, 11.352], [10.215, 1.192, 11.628], [5.153, 6.782, 8.113], [8.458, 3.424, 8.252], [2.612, 3.753, 12.381], [2.932, 2.97, 9.167], [3.894, 8.287, 9.93], [5.375, 6.476, 6.515], [7.767, 8.655, 12.709], [8.534, 5.994, 8.012], [0.327, 8.117, 13.601], [9.028, 3.075, 6.754], [4.143, 0.67, 16.504], [9.733, 5.144, 10.092], [8.937, 9.77, 6.266], [10.038, 7.602, 11.157], [9.098, 7.178, 5.64], [3.725, 9.862, 5.661], [1.899, 6.135, 7.16], [9.212, 1.369, 10.319], [8.52, 4.809, 9.122], [6.652, 9.032, 11.501], [2.922, 4.879, 6.921], [5.168, 9.394, 6.285], [10.449, 7.977, 7.631], [5.279, 8.465, 13.972], [0.84, 8.941, 5.398], [6.385, 8.077, 10.182], [1.275, 1.59, 11.406], [6.237, 9.294, 14.968], [1.947, 4.823, 11.343], [6.382, 10.398, 5.852], [2.355, 1.893, 8.113], [0.364, 8.64, 12.096], [3.582, 2.17, 10.432], [8.269, 2.512, 13.49], [8.192, 1.866, 6.057], [2.736, 2.154, 11.878], [2.261, 3.598, 6.129], [1.628, 7.163, 9.478], [8.988, 4.465, 5.902], [9.777, 6.023, 11.459], [6.63, 3.584, 11.008], [3.953, 2.281, 23.177], [9.764, 2.046, 12.941], [2.664, 4.034, 23.547], [3.112, 9.486, 16.21], [1.288, 4.032, 22.077], [0.165, 9.283, 21.781], [7.945, 5.776, 21.586], [7.94, 9.278, 21.586], [1.694, 2.26, 17.86], [3.95, 9.281, 23.178], [9.169, 9.851, 15.402], [5.418, 5.782, 21.779], [5.104, 7.531, 23.598], [1.783, 9.424, 17.959], [2.691, 9.281, 21.594], [5.725, 4.075, 17.626], [1.51, 10.41, 15.517], [0.275, 3.978, 18.271], [6.549, 2.133, 17.912], [7.909, 7.53, 23.539], [4.863, 3.67, 15.921], [4.308, 8.964, 17.873], [1.287, 7.534, 22.079], [9.288, 0.564, 19.735], [2.659, 0.531, 23.549], [2.991, 9.225, 19.548], [6.765, 0.525, 19.904], [3.955, 5.781, 23.175], [4.073, 0.596, 19.398], [6.539, 4.032, 22.072], [6.772, 9.186, 18.058], [10.35, 7.534, 23.602], [5.106, 4.031, 23.6], [2.661, 7.534, 23.55], [4.926, 5.963, 18.076], [5.876, 6.908, 13.81], [9.198, 9.281, 23.17], [2.695, 5.785, 21.594], [0.168, 2.283, 21.781], [5.414, 9.283, 21.782], [1.652, 4.016, 19.913], [9.2, 2.282, 23.171], [5.589, 0.334, 18.066], [0.229, 0.568, 18.314], [5.101, 0.532, 23.602], [2.863, 2.265, 19.52], [7.908, 0.534, 23.535], [10.348, 0.532, 23.599], [0.329, 7.601, 18.323], [8.541, 6.564, 15.225], [7.911, 4.034, 23.548], [6.835, 7.371, 19.876], [6.531, 0.533, 22.07], [7.942, 2.29, 21.587], [8.222, 9.264, 19.489], [0.171, 5.784, 21.786], [10.353, 4.03, 23.601], [1.513, 0.562, 19.939], [1.285, 0.532, 22.077], [9.2, 5.78, 23.173], [0.086, 4.448, 16.215], [7.583, 4.906, 17.445], [6.534, 7.533, 22.069], [1.928, 5.711, 17.884], [3.221, 5.677, 19.4], [0.963, 7.576, 16.241], [9.61, 2.266, 17.94], [2.693, 2.279, 21.595], [8.24, 5.681, 19.445], [5.416, 2.283, 21.781], [8.053, 2.302, 19.433], [2.612, 4.883, 14.959], [7.782, 10.026, 14.314], [9.875, 5.834, 18.187], [5.511, 7.655, 18.604], [6.81, 4.059, 19.859], [4.598, 4.885, 13.648], [7.152, 10.382, 10.795], [3.298, 1.572, 13.262], [4.107, 3.763, 19.023], [9.355, 3.96, 19.762], [8.737, 4.877, 15.828], [9.742, 9.311, 18.014], [7.812, 6.945, 13.635], [1.428, 5.778, 15.943], [1.566, 7.605, 19.905], [8.248, 3.484, 14.776], [2.769, 2.394, 15.35], [4.061, 7.514, 19.887], [9.292, 7.554, 19.754], [3.816, 8.406, 14.683], [0.213, 9.024, 15.142]]}, "structure_after_r2SCAN": {"cell_angstrom": [10.5, 10.5, 29.0], "elements": "O O O O O O O O Si O Si O O O Si O Si O O Si O Si O O Si Si Si O O O Si O O O Si O Si O O O Si O O O O O O O O Si Si Si Si O Si O O O O Si O O Si O Si O Si O O O Si Si Hf O O Hf Hf O O O O Hf O O O O O Hf O Hf O O O O Hf O O Hf O Hf O Hf O O O O O O Hf O O O O Hf Hf Hf O Hf O O Hf O O O Hf O Hf O O O Hf Hf O O Hf O Hf O O O Hf O Hf O Ga O Ga O Pr O O O O Ga O Ga Ga O O Pr O O O Ga", "tags": "00101010110110110010100000011110010101010110100010100010111100111010101121212222121221211112112121121212221122221211212211212212212211211112121111111111111111111111", "positions_angstrom": [[5.346, 7.885, 5.717], [6.791, 5.822, 6.118], [6.594, 2.311, 9.89], [0.037, 2.566, 6.933], [5.414, 9.025, 12.356], [3.437, 4.273, 8.352], [8.588, 5.816, 12.393], [1.665, 0.792, 5.965], [2.701, 7.408, 10.699], [7.897, 3.263, 11.88], [1.586, 2.216, 6.727], [7.145, 4.848, 9.968], [10.271, 9.967, 11.614], [2.336, 8.826, 7.463], [7.628, 1.086, 9.691], [1.834, 3.88, 10.061], [7.77, 0.373, 6.566], [4.191, 5.452, 6.093], [5.371, 3.956, 11.76], [1.474, 7.513, 7.94], [7.353, 1.349, 13.606], [8.383, 5.905, 6.387], [7.542, 0.557, 8.161], [5.347, 9.317, 7.913], [9.937, 8.491, 6.177], [5.214, 8.133, 9.028], [2.143, 9.734, 6.102], [0.708, 5.229, 12.15], [1.891, 8.362, 11.728], [3.063, 5.945, 11.388], [10.222, 1.063, 11.392], [5.153, 6.782, 8.113], [8.458, 3.424, 8.252], [2.595, 3.368, 12.412], [2.932, 2.97, 9.167], [3.948, 8.182, 10.036], [5.375, 6.476, 6.515], [7.882, 8.844, 12.57], [8.534, 5.994, 8.012], [-0.172, 8.043, 13.407], [9.028, 3.075, 6.754], [4.002, 0.138, 15.938], [9.758, 4.945, 10.105], [8.937, 9.77, 6.266], [10.074, 7.399, 10.989], [9.098, 7.178, 5.64], [3.725, 9.862, 5.661], [1.899, 6.135, 7.16], [9.184, 1.341, 10.168], [8.52, 4.809, 9.122], [6.719, 9.081, 11.378], [2.922, 4.879, 6.921], [5.168, 9.394, 6.285], [10.449, 7.977, 7.631], [5.484, 8.414, 13.87], [0.84, 8.941, 5.398], [6.472, 8.111, 10.09], [1.248, 1.459, 11.048], [6.15, 9.539, 14.886], [2.06, 4.62, 11.481], [6.382, 10.398, 5.852], [2.355, 1.893, 8.113], [0.287, 8.497, 11.944], [3.655, 2.088, 10.324], [8.379, 2.538, 13.229], [8.192, 1.866, 6.057], [2.71, 1.862, 11.66], [2.261, 3.598, 6.129], [1.702, 7.128, 9.469], [8.988, 4.465, 5.902], [9.867, 5.846, 11.436], [6.66, 3.594, 10.892], [4.274, 1.584, 22.442], [9.807, 1.829, 12.78], [2.985, 3.337, 22.812], [2.955, 8.952, 15.667], [1.608, 3.336, 21.342], [0.486, 8.586, 21.046], [8.266, 5.079, 20.852], [8.26, 8.581, 20.851], [1.967, 1.719, 17.11], [4.27, 8.584, 22.443], [8.938, 9.699, 15.274], [5.739, 5.085, 21.044], [5.425, 6.834, 22.863], [2.01, 8.66, 17.513], [3.012, 8.584, 20.86], [6.054, 3.447, 17.117], [1.151, 9.872, 15.507], [0.576, 3.324, 17.568], [6.833, 1.458, 17.157], [8.23, 6.833, 22.804], [5.233, 3.132, 15.358], [4.494, 8.329, 17.046], [1.608, 6.837, 21.344], [9.578, -0.167, 18.866], [2.98, -0.166, 22.814], [3.428, 8.639, 18.873], [7.096, -0.198, 19.127], [4.276, 5.084, 22.44], [4.432, -0.043, 18.588], [6.859, 3.336, 21.337], [6.974, 8.434, 17.329], [10.671, 6.837, 22.867], [5.426, 3.335, 22.865], [2.982, 6.837, 22.816], [5.123, 5.343, 17.345], [6.429, 7.053, 13.914], [9.519, 8.584, 22.435], [3.016, 5.088, 20.859], [0.488, 1.586, 21.046], [5.735, 8.586, 21.047], [1.92, 3.336, 19.203], [9.521, 1.585, 22.436], [5.822, -0.37, 16.994], [0.546, -0.052, 17.425], [5.422, -0.165, 22.867], [3.17, 1.578, 18.778], [8.229, -0.163, 22.8], [10.669, -0.165, 22.864], [0.69, 6.892, 17.758], [9.079, 6.664, 15.171], [8.232, 3.338, 22.813], [7.143, 6.682, 19.148], [6.852, -0.164, 21.335], [8.263, 1.593, 20.852], [8.473, 8.592, 18.718], [0.491, 5.087, 21.051], [10.673, 3.334, 22.866], [1.816, -0.012, 19.178], [1.606, -0.164, 21.342], [9.52, 5.083, 22.438], [0.493, 3.95, 15.477], [7.716, 4.611, 16.87], [6.855, 6.836, 21.334], [2.137, 5.142, 17.28], [3.502, 5.094, 18.736], [1.295, 7.105, 15.644], [9.891, 1.655, 17.185], [3.014, 1.582, 20.86], [8.529, 5.051, 18.765], [5.736, 1.586, 21.046], [8.35, 1.544, 18.67], [3.187, 4.699, 14.574], [7.772, 10.196, 14.055], [10.078, 5.193, 17.373], [5.809, 7.002, 17.816], [7.089, 3.355, 19.125], [5.221, 5.019, 13.707], [7.063, 10.492, 10.743], [3.155, 0.915, 12.884], [4.377, 3.154, 18.361], [9.629, 3.307, 19.009], [9.163, 4.84, 15.524], [10.027, 8.525, 17.205], [8.359, 7.195, 13.539], [1.741, 5.347, 15.344], [1.984, 6.803, 19.266], [8.365, 3.632, 14.41], [3.131, 2.217, 14.786], [4.46, 6.907, 19.185], [9.648, 6.893, 19.102], [3.983, 7.972, 14.266], [-0.266, 8.396, 15.249]]}, "notes_on_the_results": {"known_limit": "Where our DFT code holds a lanthanide's 4f shell in the core, it uses pslibrary's PAW files with an added f projector. That projector was set by agreement with VASP, so a repeat in VASP isn't wholly independent. "}, "run_times": ["melt and quench of 2 cells with the learned potential PET-MAD, 64 runs (164 atoms): 2,189 to 5,315 s each on 4 vCPUs (AMD EPYC, Intel Xeon).", "r²SCAN relaxation in our DFT code, 127 runs (164 atoms): 112 to 1,288 s each on 16 vCPUs (AMD EPYC, Intel Xeon).", "HSE06 single point in our DFT code, 4 runs (164 atoms): 423 to 804 s each on 16 vCPUs (AMD EPYC, Intel Xeon).", "r²SCAN relaxation in our DFT code (164 atoms): 599 s on 16 vCPUs (AMD EPYC)."]}